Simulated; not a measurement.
{"formula": "Li2USe3", "space_group": "C2/m", "property": "plasma frequency and Fermi velocity", "method": {"name": "r²SCAN", "program": "The DFT code and BoltzTraP2 26.3.1", "known_error": "In our tests on 28 metals, its plasma frequencies missed the measured ones by 13% in the median and were mostly too high, most of all in the magnets Fe and FeSn, at 1.7 and 2.6 times the measured."}, "notes": ["BoltzTraP2 interpolated the bands from 4746 irreducible k-points. The sums over the Fermi surface are at 300 K, without spin–orbit coupling. The plasma frequency is Drude's, unscreened. All electrons are taken to have one mean free path λ, which isn't calculated. Correlations that make electrons heavier are left out.", "In reality an actinide's 5f bands are much changed by spin–orbit coupling and by correlation, which are left out, so these figures are only a rough guide wherever those bands reach the Fermi level.", "These are the figures of the magnetic order that is given, and can change much with that order.", "The remaining notes are on the crystal's structure and ground state.", "A partly filled 5f shell has several states in r²SCAN, and a calculation can end in one that is up to 0.1 eV per atom above the lowest, with another gap and another ranking of the magnetic orders.", "The ground state's moments on uranium are the spins alone, without the orbital moments that spin–orbit coupling brings. The real moments on uranium, and their order, may be quite different, or they may vanish.", "r²SCAN puts the filled 5f levels of uranium too high and the empty ones too low, which can close a gap, and then makes its magnetic order unreliable.", "r²SCAN can give a metal moments that are too large, or that the real one lacks, and can choose the wrong order."], "caution": "Some of these results are doubtful; see the notes after them.", "structure": {"cell": {"a": 7.029, "b": 12.192, "c": 6.853, "beta": 110.02}, "sites": [["Li", "2a", 0, 0, 0], ["Li", "2d", 0, 0.5, 0.5], ["Li", "4g", 0, 0.3316, 0], ["U", "4h", 0, 0.1666, 0.5], ["Se", "4i", 0.2425, 0, 0.7541], ["Se", "8j", 0.2471, 0.1699, 0.2515]], "relaxed_in": "r²SCAN", "starting_structure": "a calculated one, made by putting other elements into a structure from the Materials Project or the Crystallography Open Database and relaxing it with the learned potential PET-OMat"}, "values": {"plasma_frequency_eV": 0.49, "rms_fermi_velocity_1e5_m_per_s": 1.25, "resistivity_times_mean_free_path_1e-16_ohm_m2": 282, "lowest_plasma_frequency_eV": 0.2, "highest_plasma_frequency_eV": 0.74, "resistivity_times_mean_free_path_along_best_axis_1e-16_ohm_m2": 134, "resistivity_times_mean_free_path_along_worst_axis_1e-16_ohm_m2": null, "spin_polarisation_of_current_percent": 100}, "ground_state": {"method": "r²SCAN", "program": "dft", "energy_above_hull_meV_per_atom": 0, "magnetic_order": "ferromagnetic", "kind_of_order_is_decided_in_this_method": false}, "notes_on_the_results": {"notes": ["The plasma frequency is 0.74 eV along b, 0.35 at 7° from a and 0.20 at 7° from the normal to the ab plane, with a root mean square of 0.49.", "The resistivity times λ is 134 × 10⁻¹⁶ Ω m² along b, 432 at 8° from a and 1100 at 8° from the normal to the ab plane, with a harmonic mean of 282. A product of over 999 isn't given as a value, since it is only rough, and the k-mesh's noise can make it far too low.", "The mean plasma frequency is 0.49 eV for the majority spin and 0.00 eV for the minority spin, which add in squares. In these sums the two spins have 0.13 and 0.00 states per eV and atom. With one relaxation time, the current's spin polarisation is 100%, in favour of the majority spin.", "In this method it has few carriers, whose number rests on a slight overlap of the bands, so these figures are only rough.", "The remaining notes are on the crystal's structure and ground state.", "The magnetic order is undecided, since the lowest states are too close to rank with confidence.", "The ground state's bands, in r²SCAN, touch or overlap only slightly, and that functional can close a real gap."]}, "run_times": {"this_property": ["r²SCAN single point with band energies, 16 runs (12 atoms, 384 k-points, spin-polarised): from 40 s (bands at 251 k-points) to 3.3 min (bands at 644 k-points) on 16 vCPUs, summing to 22 min.", "BoltzTraP2, band interpolation and Boltzmann transport, 4 runs (12 atoms, 4 bands): from 3 s (88 irreducible k-points) to 17 s (1,661 irreducible k-points) on 4 vCPUs (AMD EPYC), summing to 27 s.", "BoltzTraP2, band interpolation and Boltzmann transport (12 atoms, 4 bands, 4,746 irreducible k-points): 53 s on 32 vCPUs (AMD EPYC).", "Together these used 6.4 vCPU-hours."]}}